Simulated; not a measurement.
{"material": "amorphous Si₆₃C₃₁N₆ at 2.505 g/cm³", "family": "covalent amorphous films", "design": {"base": "Si", "second": "N", "second_percent": 6, "third": "C", "third_percent": 31, "fourth": null, "fourth_percent": 0, "packing": 99}, "nominal_atomic_percent": {"C": 31.0, "N": 6.0, "Si": 63.0}, "method": "One cell of this glass, which learned potentials quenched from the melt and DFT then relaxed. One cell's values scatter about the glass's. Springs hindered gas molecules from forming while it was hot, and where there is Si they also hinder any O from bonding to C or H. The density is an input. So fast a quench leaves far more dangling bonds than a real film has, and the composition may really crystallise or unmix. VASP then calculated the cells in r²SCAN+rVV10 at one k-point, without spin. A cell counts as relaxed if no force is over 0.15 eV/Å. A learned potential proposes how the ions follow a strain or a field, and directions in which it slides are pinned. That can leave one cell's modulus a fifth too high. The moduli are Voigt's averages, an upper bound. Neighbours are counted within 0.4 Å of the sum of their covalent radii but not across four-membered rings, and their means are over the atoms other than hydrogen. The mean bond length averages each kind of bond's median, and leaves out bonds to hydrogen. The formation energy is from the elements' crystals and molecules, whose runs had their own cutoff and k-meshes, with no correction. The electrons' responses are plain r²SCAN's. The spectrum is of independent electrons on a finer mesh, with the empty bands raised by HSE06's shift. The index is at 633 nm, from ε∞ in a finite field, with that spectrum's dispersion. A defect's absorption can pull a cell's index below √ε∞.", "check_against_measurements": {"summary": "Against measurements on deposited films, at their measured densities, this method's mean error, and its root-mean-square error in a change, were: Young's modulus 15% high and 31% (9 cases, and 4 with no value); index 31% high and 76% (10 cases, and 7 with no value); dielectric constant κ 4% low and 23% (13 cases, and 1 with no value). Over amorphous materials of all sorts, they were 1% high and 2% for 50 bond lengths, and 1% high and 13% for 53 coordination numbers. The index did no better than predicting no change. No formation energy or thermal conductivity was compared.", "properties": {"Young's modulus": {"bar": "missed, with an error in a change of 31%, against a bar of 22% and 143% for predicting no change", "least_change_taken_as_resolved": "37%"}, "dielectric constant κ": {"bar": "missed, with an error in a change of 23%, against a bar of 15% and 40% for predicting no change", "least_change_taken_as_resolved": "27%"}, "mean bond length": {"bar": "missed, with an error in a change of 2.7% among films, against a bar of 2% and 22% for predicting no change", "least_change_taken_as_resolved": "4%"}, "mean coordination number": {"bar": "missed, with an error in a change of 13% (15% among films), against a bar of 10% and 69% for predicting no change", "least_change_taken_as_resolved": "17%"}}, "failed": {"refractive index": "an error in a change of 76%, against a bar of 3.5% and 18% for predicting no change"}}, "atoms_in_the_cell": {"C": 31, "N": 6, "Si": 63}, "density_g_per_cm3": 2.505, "youngs_modulus_gpa": 188.2, "mean_coordination": 3.9, "mean_bond_length_angstrom": 2.043, "formation_energy_ev_per_atom": 0.113, "pressure_gpa": -7.019, "bulk_modulus_gpa": 94.322, "shear_modulus_gpa": 80.603, "hse06_gap_between_levels_at_gamma_ev": 0.585, "failures": ["It gave no response to a field. The electrons didn't reach self-consistency."], "structure_from_the_learned_potential": {"cubic_cell_side_angstrom": 11.384, "positions_angstrom": {"C": [[2.25, 9.026, 2.242], [3.764, 5.672, 9.861], [3.307, 0.431, 9.861], [8.977, 5.418, 3.05], [0.556, 5.267, 9.478], [8.942, 5.96, 9.247], [2.187, 6.389, 0.473], [8.547, 8.513, 7.739], [9.13, 8.193, 2.442], [5.463, 1.995, 8.316], [6.049, 10.239, 8.379], [1.457, 0.153, 0.702], [9.321, 11.314, 8.806], [8.063, 8.784, 10.818], [2.673, 3.321, 8.283], [6.599, 4.287, 10.135], [3.089, 10.834, 7.327], [9.675, 2.813, 9.447], [6.156, 7.247, 9.232], [4.317, 2.706, 5.618], [4.7, 8.078, 6.512], [10.786, 9.666, 0.358], [10.345, 6.083, 0.46], [5.239, 5.027, 7.31], [3.434, 8.69, 9.384], [6.136, 7.599, 3.272], [9.902, 4.567, 0.202], [4.714, 7.923, 0.598], [3.992, 2.994, 11.167], [7.344, 3.18, 1.379], [7.383, 6.417, 0.664]], "N": [[3.329, 6.543, 3.034], [2.378, 6.076, 7.257], [4.958, 5.188, 1.278], [0.788, 10.232, 9.482], [1.109, 2.683, 10.866], [0.433, 6.935, 2.983]], "Si": [[5.824, 9.613, 2.871], [1.472, 2.863, 6.817], [5.308, 10.908, 4.783], [7.747, 6.926, 2.471], [6.206, 7.624, 5.261], [5.466, 5.517, 9.117], [7.367, 1.541, 0.132], [2.813, 3.334, 4.853], [2.671, 2.318, 9.97], [0.322, 7.873, 4.538], [9.654, 9.069, 4.083], [6.427, 7.767, 11.069], [2.097, 9.402, 4.142], [9.281, 1.719, 7.864], [5.712, 2.631, 10.124], [0.892, 1.894, 1.102], [8.063, 9.006, 5.944], [11.161, 3.713, 10.327], [2.571, 10.225, 9.062], [5.768, 1.9, 4.953], [3.313, 0.029, 0.307], [4.212, 1.887, 1.411], [3.999, 6.308, 6.535], [7.711, 6.899, 8.187], [0.596, 6.476, 10.918], [10.602, 5.904, 8.282], [8.852, 6.886, 10.921], [9.077, 3.82, 1.827], [3.083, 5.668, 4.512], [3.954, 9.46, 1.414], [6.39, 1.992, 2.546], [6.521, 4.741, 0.597], [0.08, 11.209, 10.884], [9.013, 9.458, 0.971], [1.399, 0.236, 4.365], [4.431, 3.265, 7.348], [10.277, 6.641, 2.265], [3.701, 9.627, 5.915], [10.116, 1.653, 1.98], [8.564, 4.288, 9.983], [6.976, 1.701, 7.105], [7.435, 11.213, 1.817], [1.221, 6.113, 5.88], [3.64, 4.875, 0.144], [9.491, 1.139, 10.347], [11.322, 8.671, 10.213], [2.318, 5.134, 8.723], [6.727, 10.8, 6.651], [4.81, 6.749, 2.123], [5.031, 8.561, 8.402], [8.979, 5.306, 4.972], [7.99, 9.826, 9.036], [0.752, 10.115, 1.691], [10.865, 4.559, 6.335], [1.968, 7.165, 2.157], [11.052, 10.61, 8.034], [10.731, 11.154, 3.361], [2.375, 2.038, 2.97], [10.382, 8.308, 8.022], [6.907, 5.643, 6.335], [3.447, 7.374, 10.659], [1.5, 0.436, 6.733], [4.641, 0.264, 8.482]]}}, "structure_relaxed_by_dft": {"cubic_cell_side_angstrom": 11.384, "positions_angstrom": {"C": [[2.249, 9.035, 2.234], [3.753, 5.656, 9.859], [3.302, 0.437, 9.852], [8.967, 5.414, 3.04], [0.548, 5.259, 9.468], [8.939, 5.963, 9.247], [2.191, 6.382, 0.468], [8.523, 8.507, 7.749], [9.131, 8.203, 2.443], [5.476, 1.999, 8.296], [6.055, 10.235, 8.391], [1.471, 0.163, 0.71], [9.328, 11.316, 8.843], [8.066, 8.777, 10.812], [2.686, 3.322, 8.295], [6.59, 4.303, 10.122], [3.114, 10.827, 7.324], [9.664, 2.793, 9.47], [6.148, 7.238, 9.234], [4.268, 2.695, 5.612], [4.71, 8.071, 6.509], [10.799, 9.663, 0.354], [10.356, 6.092, 0.46], [5.214, 5.037, 7.299], [3.426, 8.664, 9.368], [6.132, 7.59, 3.276], [9.911, 4.567, 0.205], [4.72, 7.918, 0.596], [3.995, 2.987, 11.166], [7.347, 3.179, 1.353], [7.384, 6.415, 0.654]], "N": [[3.324, 6.542, 3.018], [2.356, 6.068, 7.251], [4.965, 5.187, 1.274], [0.809, 10.217, 9.481], [1.116, 2.687, 10.863], [0.435, 6.943, 2.989]], "Si": [[5.836, 9.598, 2.869], [1.51, 2.826, 6.823], [5.325, 10.879, 4.804], [7.747, 6.933, 2.458], [6.225, 7.623, 5.273], [5.45, 5.518, 9.108], [7.352, 1.561, 0.137], [2.797, 3.384, 4.82], [2.677, 2.312, 9.961], [0.35, 7.903, 4.548], [9.651, 9.081, 4.093], [6.423, 7.758, 11.066], [2.118, 9.415, 4.147], [9.154, 1.669, 8.026], [5.713, 2.642, 10.112], [0.926, 1.91, 1.102], [8.065, 9.026, 5.955], [11.17, 3.728, 10.34], [2.595, 10.216, 9.055], [5.716, 1.856, 4.92], [3.323, 0.023, 0.297], [4.233, 1.871, 1.39], [3.976, 6.316, 6.534], [7.697, 6.886, 8.191], [0.597, 6.466, 10.914], [10.585, 5.908, 8.284], [8.856, 6.885, 10.929], [9.078, 3.829, 1.824], [3.055, 5.715, 4.505], [3.958, 9.453, 1.404], [6.406, 1.989, 2.533], [6.522, 4.745, 0.585], [0.13, 11.186, 10.886], [9.028, 9.439, 0.966], [1.413, 0.245, 4.359], [4.422, 3.286, 7.355], [10.272, 6.648, 2.272], [3.709, 9.617, 5.911], [10.126, 1.655, 1.936], [8.556, 4.302, 9.999], [6.967, 1.729, 7.036], [7.439, 11.166, 1.777], [1.208, 6.131, 5.88], [3.639, 4.857, 0.143], [9.571, 1.141, 10.505], [11.329, 8.669, 10.213], [2.308, 5.127, 8.73], [6.755, 10.809, 6.666], [4.816, 6.745, 2.117], [5.043, 8.55, 8.392], [8.941, 5.367, 4.973], [7.959, 9.81, 9.054], [0.746, 10.121, 1.704], [10.795, 4.638, 6.3], [1.957, 7.178, 2.143], [11.07, 10.594, 8.038], [10.738, 11.156, 3.363], [2.392, 2.051, 2.966], [10.354, 8.309, 8.038], [6.893, 5.622, 6.341], [3.455, 7.358, 10.652], [1.537, 0.433, 6.722], [4.648, 0.263, 8.475]]}}, "run_times": ["melt and quenches on learned NEPs in LAMMPS, and an anneal on PET-MAD-S 1.6, 6 runs (100 atoms): 3,722 to 4,201 s each on 4 vCPUs (AMD EPYC).", "r²SCAN+rVV10 relaxation in VASP, 6 runs (100 atoms): 448 to 927 s each on 16 vCPUs (AMD EPYC, Intel Xeon).", "r²SCAN response to a field in VASP, 2 runs (100 atoms): 815 to 1,278 s each on 16 vCPUs (Intel Xeon).", "r²SCAN+rVV10 force constants in VASP, 2 runs (100 atoms): 366 to 711 s each on 16 vCPUs (AMD EPYC, Intel Xeon).", "r²SCAN+rVV10 elastic constants in VASP, 6 runs (100 atoms): 581 to 1,047 s each on 16 vCPUs (AMD EPYC, Intel Xeon).", "HSE06 levels in VASP, 4 runs (100 atoms): 83 to 131 s each on 16 vCPUs (AMD EPYC, Intel Xeon).", "r²SCAN optical spectrum in VASP, 4 runs (100 atoms): 372 to 903 s each on 16 vCPUs (AMD EPYC).", "r²SCAN response to a field in VASP, with no result, 2 runs: 46 to 5,957 s each on 16 vCPUs (AMD EPYC, Intel Xeon)."]}